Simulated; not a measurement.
{"formula": "AgNiF2", "space_group": "R-3m", "property": "plasma frequency and Fermi velocity", "method": {"name": "r²SCAN+U+rVV10 (U = 2.4 eV on Ni)", "program": "The DFT code and BoltzTraP2 26.3.1", "known_error": "In our tests on 28 metals, its plasma frequencies missed the measured ones by 13% in the median and were mostly too high, most of all in the magnets Fe and FeSn, at 1.7 and 2.6 times the measured."}, "notes": ["BoltzTraP2 interpolated the bands from 8140 irreducible k-points. The sums over the Fermi surface are at 300 K, without spin–orbit coupling. The plasma frequency is Drude's, unscreened. All electrons are taken to have one mean free path λ, which isn't calculated. Correlations that make electrons heavier are left out.", "These figures depend on the U, and this method can leave a real Mott insulator metallic.", "These are the figures of the magnetic order that is given, and can change much with that order.", "The remaining notes are on the crystal's structure and ground state.", "r²SCAN+U+rVV10 can choose the wrong magnetic order, or give one to a crystal that really has none."], "caution": "Some of these results are doubtful; see the notes after them.", "values": {"plasma_frequency_eV": 4.15, "rms_fermi_velocity_1e5_m_per_s": 11.9, "resistivity_times_mean_free_path_1e-16_ohm_m2": 33.8, "lowest_plasma_frequency_eV": 0.17, "highest_plasma_frequency_eV": 5.08, "resistivity_times_mean_free_path_along_best_axis_1e-16_ohm_m2": 22.5, "resistivity_times_mean_free_path_along_worst_axis_1e-16_ohm_m2": null, "spin_polarisation_of_current_percent": 4}, "structure": {"cell": {"a": 2.943, "c": 24.058}, "sites": [["Ag", "3a", 0, 0, 0], ["Ni", "3b", 0, 0, 0.5], ["F", "6c", 0, 0, 0.1236]], "relaxed_in": "r²SCAN+U+rVV10 (U = 2.4 eV on Ni)", "starting_structure": "a calculated one from the Alexandria database"}, "ground_state": {"method": "r²SCAN+U+rVV10", "program": "dft", "energy_above_hull_meV_per_atom": 293, "magnetic_order": "ferromagnetic", "kind_of_order_is_decided_in_this_method": false}, "notes_on_the_results": {"notes": ["The plasma frequency is 5.08 eV in the ab plane and 0.17 along c, with a root mean square of 4.15.", "The resistivity times λ is 22.5 × 10⁻¹⁶ Ω m² in the ab plane and 18000 along c, with a harmonic mean of 33.8. A product of over 999 isn't given as a value, since it is only rough, and the k-mesh's noise can make it far too low.", "The mean plasma frequency is 2.99 eV for the majority spin and 2.87 eV for the minority spin, which add in squares. In these sums the two spins have 0.03 and 0.04 states per eV and atom, with root-mean-square velocities of 12.4 and 11.3 × 10⁵ m/s. With one relaxation time, the current's spin polarisation is 4%, in favour of the majority spin.", "A plasma frequency under 0.2 eV may be mostly the k-mesh's noise.", "The remaining notes are on the crystal's structure and ground state.", "The magnetic order is undecided, since the lowest states are too close to rank with confidence.", "The crystal comes out as a metal with its U, which suits insulators: a U favours moments, and an order of charges or orbitals that would open a gap can be missed."]}, "run_times": {"this_property": ["r²SCAN+U+rVV10 single point with band energies, 17 runs (4 atoms, 6,272 k-points, spin-polarised): from 15 s to 40 s (both of those: bands at 1,163 k-points) on 16 vCPUs, summing to 7.1 min.", "BoltzTraP2, band interpolation and Boltzmann transport, 4 runs (4 atoms, 4 bands): from 12 s (438 irreducible k-points) to 86 s (2,940 irreducible k-points) on 4 vCPUs (AMD EPYC), summing to 2.2 min.", "BoltzTraP2, band interpolation and Boltzmann transport (4 atoms, 4 bands, 8,140 irreducible k-points): 3.8 min on 32 vCPUs (AMD EPYC).", "Together these used 4.1 vCPU-hours."]}}